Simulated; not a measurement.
{"material": "Ir(111) on BiOCl(001) (matlockite structure)", "family": "metal films on oxides and halides", "design": {"metal": "Ir(111)", "substrate": "BiOCl(001)"}, "interface": "Ir(111) on BiOCl(001) (matlockite structure)", "metal_structure": "fcc", "model": "A clean film on a clean face, at 0 K. It is strained to a common cell with at least six of its atoms to a layer, and never to a smaller one or a multiple of that, even where the two lattices match, so it usually meets the face at many different sites. The work of adhesion is the work to part them, or twice the metal's surface energy if that is less. The contact angle follows from it by the Young–Dupré equation.", "method": "r²SCAN+rVV10 with PAW at 450 eV, in the DFT code. The learned potential PET-MAD searched for the face's reconstruction and the film's placing, and DFT relaxed the lowest that it found, with the ceramic's lower half held and the film's outer layers rigid. There is no dipole correction. Each material's crystal and surface energy, and an insulator's band edges, were calculated once beforehand, and aren't among this design's timed runs.", "check_against_measurements": {"summary": "The work of adhesion was compared with published wetting, mostly read at second hand (Harding 1970, Ogino 1973, Li 1992, Gladkikh 2015, and others). Nearly all is of liquid drops, whose works were divided by 0.78, the median ratio of the liquids' measured tensions to the calculated surface energies. On 46 pairs, changes were 0.73 J/m² off, against 0.84 for predicting none, but changes of substrate alone were no better than predicting none, and Fe, Co and Ni on silica came out about 1 J/m² too low. So the least change is supported only for a change of metal. A single contact angle, fitted to all pairs, does better, at 0.60. Pairs that reacted in the laboratory were left out, though some are allowed here, such as Ti on MgO. The angle was not scored, and the height and the barrier are unchecked. Three pairs that were found later, on Y₂O₃ and BaTiO₃, were missed by 0.4 to 0.6 J/m², and leave those figures nearly as they are. Only 16 of the listed crystals were compared, so the rest are unchecked, as are films of Sb, Bi and compounds.", "properties": {"work of adhesion": {"bar": "missed, with an error in a change of 0.73 J/m² where at most 0.45 was allowed, and 73% of signs right where 80% were needed", "least_change_taken_as_resolved": "0.8 J/m²"}}, "failed": {"a work of adhesion's change between two substrates": "an error in a change of 0.68 J/m², against a bar of 0.45 and 0.60 for predicting no change"}}, "warnings": ["A barrier below about 1 eV may be no barrier at all, since r²SCAN's Fermi level stops near its own conduction edge, which lies up to 0.8 eV below HSE06's.", "There is no spin–orbit coupling, which weakens the bonds of metallic bismuth, and lowers the conduction edge of a compound of lead or bismuth."], "work_of_adhesion_J_per_m2": 0.44, "work_to_part_J_per_m2": 0.44, "work_to_part_before_sides_relax_J_per_m2": 0.45, "work_to_part_by_PET_MAD_J_per_m2": 0.14, "given_back_as_sides_relax_J_per_m2": {"film": 0.0, "ceramic": 0.01}, "contact_angle_degrees": 148, "metal_surface_energy_J_per_m2": 2.91, "ceramic_surface_energy_mean_of_both_faces_J_per_m2": 0.21, "first_layer_above_highest_ceramic_atom_angstrom": 2.94, "first_layer_to_nearest_ceramic_atom": {"Ir–Cl": {"least_angstrom": 2.92, "mean_angstrom": 3.42, "film_atoms": 12, "film_atoms_near_the_least": 2, "near_means_within_angstrom": 0.35}, "Ir–Bi": {"least_angstrom": 4.38, "mean_angstrom": 4.64, "film_atoms": 12, "film_atoms_near_the_least": 9, "near_means_within_angstrom": 0.35}, "Ir–O": {"least_angstrom": 5.64, "mean_angstrom": 5.75, "film_atoms": 12, "film_atoms_near_the_least": 12, "near_means_within_angstrom": 0.35}}, "in_the_top_angstrom_of_a_cell_of_the_bare_face": "1 Cl", "area_angstrom2": 75.5, "film_principal_strains": [0.0137, -0.0246], "angle_as_laid_between_film_shortest_in_plane_bond_and_face_shortest_repeat_degrees": 14.0, "k_mesh": [5, 2, 1], "electron_barrier_with_HSE06_edges_eV": 0.46, "ceramic_HSE06_gap_on_its_mesh_eV": 3.64, "barrier_range_over_the_middle_atoms_eV": 0.1, "barrier_definition": "The bulk's HSE06 conduction edge, lined up on the electrostatic potential at the slab's middle atoms, less the slab's r²SCAN+rVV10 Fermi level. The range is the span of those atoms' line-ups. That span is between single sites of a thin, relaxed slab, and isn't the mean's error. In 173 test designs the innermost atoms alone moved the mean by at most about 0.25 eV.", "bulk_HSE06_and_r2SCAN_edges_seconds_on_16_CPUs": 21, "crystals": ["BiOCl is indexed in P4/nmm, with a = 3.887 Å, c = 7.375 Å, as DFT relaxed it. It started from the Crystallography Open Database's entry 4509949, which PET-MAD relaxed first."], "structure_relaxed_by_PET_MAD": {"cell_angstrom": [[3.887, 3.887, 0.0], [-7.774, 11.661, 0.0], [0.0, 0.0, 33.287]], "elements": ["Cl", "Cl", "Cl", "Cl", "Cl", "Bi", "Bi", "Bi", "Bi", "Bi", "O", "O", "O", "O", "O", "O", "O", "O", "O", "O", "Bi", "Bi", "Bi", "Bi", "Bi", "Cl", "Cl", "Cl", "Cl", "Cl", "Cl", "Cl", "Cl", "Cl", "Cl", "Bi", "Bi", "Bi", "Bi", "Bi", "O", "O", "O", "O", "O", "O", "O", "O", "O", "O", "Bi", "Bi", "Bi", "Bi", "Bi", "Cl", "Cl", "Cl", "Cl", "Cl", "Ir", "Ir", "Ir", "Ir", "Ir", "Ir", "Ir", "Ir", "Ir", "Ir", "Ir", "Ir", "Ir", "Ir", "Ir", "Ir", "Ir", "Ir", "Ir", "Ir", "Ir", "Ir", "Ir", "Ir", "Ir", "Ir", "Ir", "Ir", "Ir", "Ir", "Ir", "Ir", "Ir", "Ir", "Ir", "Ir", "Ir", "Ir", "Ir", "Ir", "Ir", "Ir", "Ir", "Ir", "Ir", "Ir", "Ir", "Ir"], "positions_angstrom": [[-1.946, 7.771, 5.5], [-1.946, 11.658, 5.5], [-5.833, 11.658, 5.5], [1.941, 3.884, 5.5], [-1.946, 3.884, 5.5], [-3.888, 9.715, 6.869], [-3.888, 13.602, 6.869], [-0.002, 1.941, 6.869], [-0.002, 5.828, 6.869], [-0.002, 9.715, 6.869], [-3.888, 7.771, 8.122], [-3.888, 11.658, 8.122], [-3.888, 15.545, 8.122], [-0.002, 3.884, 8.122], [-0.002, 7.771, 8.122], [-1.945, 9.715, 8.122], [-5.832, 9.715, 8.122], [-5.832, 13.602, 8.122], [1.942, 5.828, 8.122], [-1.945, 5.828, 8.122], [-1.946, 7.771, 9.376], [-1.946, 11.658, 9.376], [-5.833, 11.658, 9.376], [1.941, 3.884, 9.376], [-1.946, 3.884, 9.376], [-3.887, 9.717, 10.712], [-3.887, 13.604, 10.712], [-0.0, 1.943, 10.712], [0.0, 5.83, 10.712], [-3.887, 5.83, 10.712], [-1.935, 7.775, 13.032], [-1.936, 11.663, 13.038], [-5.821, 11.66, 13.046], [1.964, 3.874, 13.041], [-1.931, 3.883, 13.028], [-3.882, 9.722, 14.323], [-3.875, 13.602, 14.343], [0.01, 1.942, 14.336], [0.015, 5.823, 14.311], [0.013, 9.714, 14.312], [-3.873, 7.776, 15.607], [-3.872, 11.65, 15.631], [-3.873, 15.547, 15.624], [0.014, 3.895, 15.613], [0.017, 7.767, 15.598], [-1.931, 9.718, 15.607], [-5.806, 9.717, 15.63], [-5.819, 13.599, 15.625], [1.947, 5.828, 15.614], [-1.924, 5.827, 15.599], [-1.927, 7.772, 16.835], [-1.918, 11.648, 16.829], [-5.823, 11.668, 16.862], [1.959, 3.886, 16.854], [-1.938, 3.893, 16.821], [-3.783, 9.647, 18.362], [-3.906, 13.634, 18.238], [0.008, 1.932, 18.236], [-0.017, 5.881, 18.365], [0.025, 9.692, 18.225], [-5.328, 17.116, 21.212], [-4.68, 14.529, 21.202], [-11.809, 23.601, 21.224], [-9.22, 22.956, 21.226], [-8.57, 20.364, 21.197], [-7.917, 17.763, 21.128], [-3.379, 19.064, 21.218], [-2.731, 16.465, 21.219], [-9.866, 25.545, 21.227], [-7.276, 24.896, 21.134], [-6.626, 22.306, 21.206], [-5.97, 19.705, 21.221], [-4.882, 18.625, 23.409], [-4.236, 16.028, 23.402], [-11.356, 25.1, 23.408], [-8.763, 24.457, 23.396], [-8.118, 21.862, 23.408], [-7.479, 19.262, 23.381], [-6.824, 16.682, 23.376], [-2.286, 17.979, 23.403], [-9.42, 27.049, 23.4], [-10.715, 22.506, 23.393], [-6.182, 23.814, 23.359], [-5.52, 21.221, 23.385], [-4.436, 20.12, 25.573], [-3.788, 17.529, 25.573], [-3.14, 14.938, 25.573], [-8.322, 25.951, 25.573], [-7.675, 23.359, 25.573], [-7.027, 20.768, 25.573], [-6.379, 18.177, 25.573], [-5.731, 15.586, 25.573], [-5.083, 12.994, 25.573], [-10.266, 24.007, 25.573], [-9.618, 21.416, 25.573], [-8.97, 18.825, 25.573], [-5.299, 17.097, 27.787], [-4.652, 14.506, 27.787], [-11.777, 23.575, 27.787], [-9.186, 22.927, 27.787], [-8.538, 20.336, 27.787], [-7.89, 17.745, 27.787], [-3.356, 19.041, 27.787], [-2.708, 16.449, 27.787], [-9.834, 25.519, 27.787], [-7.243, 24.871, 27.787], [-6.595, 22.28, 27.787], [-5.947, 19.688, 27.787]]}, "structure_relaxed_by_DFT": {"cell_angstrom": [[3.887, 3.887, 0.0], [-7.774, 11.661, 0.0], [0.0, 0.0, 33.287]], "elements": ["Cl", "Cl", "Cl", "Cl", "Cl", "Bi", "Bi", "Bi", "Bi", "Bi", "O", "O", "O", "O", "O", "O", "O", "O", "O", "O", "Bi", "Bi", "Bi", "Bi", "Bi", "Cl", "Cl", "Cl", "Cl", "Cl", "Cl", "Cl", "Cl", "Cl", "Cl", "Bi", "Bi", "Bi", "Bi", "Bi", "O", "O", "O", "O", "O", "O", "O", "O", "O", "O", "Bi", "Bi", "Bi", "Bi", "Bi", "Cl", "Cl", "Cl", "Cl", "Cl", "Ir", "Ir", "Ir", "Ir", "Ir", "Ir", "Ir", "Ir", "Ir", "Ir", "Ir", "Ir", "Ir", "Ir", "Ir", "Ir", "Ir", "Ir", "Ir", "Ir", "Ir", "Ir", "Ir", "Ir", "Ir", "Ir", "Ir", "Ir", "Ir", "Ir", "Ir", "Ir", "Ir", "Ir", "Ir", "Ir", "Ir", "Ir", "Ir", "Ir", "Ir", "Ir", "Ir", "Ir", "Ir", "Ir", "Ir", "Ir"], "positions_angstrom": [[-1.946, 7.771, 5.5], [-1.946, 11.658, 5.5], [-5.833, 11.658, 5.5], [1.941, 3.884, 5.5], [-1.946, 3.884, 5.5], [-3.888, 9.715, 6.869], [-3.888, 13.602, 6.869], [-0.002, 1.941, 6.869], [-0.002, 5.828, 6.869], [-0.002, 9.715, 6.869], [-3.888, 7.771, 8.122], [-3.888, 11.658, 8.122], [-3.888, 15.545, 8.122], [-0.002, 3.884, 8.122], [-0.002, 7.771, 8.122], [-1.945, 9.715, 8.122], [-5.832, 9.715, 8.122], [-5.832, 13.602, 8.122], [1.942, 5.828, 8.122], [-1.945, 5.828, 8.122], [-1.946, 7.771, 9.376], [-1.946, 11.658, 9.376], [-5.833, 11.658, 9.376], [1.941, 3.884, 9.376], [-1.946, 3.884, 9.376], [-3.887, 9.717, 10.712], [-3.887, 13.604, 10.712], [0.0, 1.943, 10.712], [0.0, 5.83, 10.712], [-3.887, 5.83, 10.712], [-1.935, 7.772, 12.973], [-1.933, 11.658, 12.97], [-5.824, 11.661, 12.974], [1.954, 3.883, 12.974], [-1.935, 3.886, 12.968], [-3.874, 9.714, 14.308], [-3.87, 13.598, 14.31], [0.007, 1.948, 14.312], [0.011, 5.828, 14.307], [0.015, 9.714, 14.313], [-3.876, 7.773, 15.567], [-3.872, 11.653, 15.572], [-3.876, 15.545, 15.562], [0.01, 3.893, 15.572], [0.015, 7.767, 15.57], [-1.933, 9.716, 15.567], [-5.812, 9.715, 15.571], [-5.819, 13.6, 15.562], [1.947, 5.832, 15.572], [-1.927, 5.826, 15.569], [-1.931, 7.774, 16.824], [-1.927, 11.652, 16.821], [-5.824, 11.663, 16.815], [1.96, 3.881, 16.817], [-1.937, 3.888, 16.823], [-3.82, 9.677, 18.209], [-3.898, 13.625, 18.131], [0.016, 1.93, 18.118], [-0.007, 5.869, 18.246], [0.005, 9.707, 18.131], [-5.322, 17.128, 21.198], [-4.685, 14.534, 21.197], [-11.814, 23.603, 21.202], [-9.223, 22.96, 21.2], [-8.567, 20.368, 21.187], [-7.92, 17.766, 21.152], [-3.39, 19.058, 21.199], [-2.736, 16.473, 21.197], [-9.867, 25.551, 21.203], [-7.278, 24.899, 21.163], [-6.63, 22.306, 21.191], [-5.978, 19.714, 21.195], [-4.883, 18.623, 23.379], [-4.236, 16.028, 23.378], [-11.359, 25.098, 23.384], [-8.768, 24.452, 23.374], [-8.121, 21.86, 23.379], [-7.476, 19.265, 23.364], [-6.825, 16.679, 23.366], [-2.289, 17.976, 23.377], [-9.418, 27.044, 23.374], [-10.713, 22.507, 23.372], [-6.179, 23.806, 23.354], [-5.526, 21.216, 23.365], [-4.44, 20.12, 25.557], [-3.792, 17.528, 25.557], [-3.144, 14.937, 25.557], [-8.327, 25.95, 25.557], [-7.679, 23.359, 25.557], [-7.031, 20.768, 25.557], [-6.384, 18.176, 25.557], [-5.736, 15.585, 25.557], [-5.088, 12.994, 25.557], [-10.27, 24.006, 25.557], [-9.623, 21.415, 25.557], [-8.975, 18.824, 25.557], [-5.304, 17.097, 27.771], [-4.656, 14.505, 27.771], [-11.782, 23.575, 27.771], [-9.191, 22.927, 27.771], [-8.543, 20.336, 27.771], [-7.895, 17.744, 27.771], [-3.36, 19.04, 27.771], [-2.713, 16.449, 27.771], [-9.838, 25.518, 27.771], [-7.247, 24.87, 27.771], [-6.6, 22.279, 27.771], [-5.952, 19.688, 27.771]]}, "run_times": ["search of a film's placings with PET-MAD (108 atoms): 55 s on 16 vCPUs (AMD EPYC).", "r²SCAN+rVV10 relaxation of a slab, 5 runs (48 to 108 atoms): 30 to 280 s each on 16 vCPUs (AMD EPYC).", "r²SCAN+rVV10 levels of a slab (108 atoms): 125 s on 16 vCPUs (Intel Xeon)."]}